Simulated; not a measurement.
{"formula": "C7H4S3", "space_group": "C2/c", "property": "band gap", "method": {"name": "HSE06, without phonons or spin–orbit coupling, but for the values that name the coupling", "program": "dft", "known_error": ""}, "notes": ["Coordinates of k are in the reciprocal axes of the conventional cell."], "structure": {"cell": {"a": 13.361, "b": 7.395, "c": 15.032, "beta": 104.99}, "sites": [["C", "8f", 0.0036, 0.2037, 0.1202], ["C", "8f", 0.0043, 0.2708, 0.0344], ["C", "8f", 0.0762, 0.0901, 0.3686], ["C", "8f", 0.077, 0.2246, 0.5413], ["C", "8f", 0.1556, 0.0422, 0.4433], ["C", "8f", 0.1567, 0.1082, 0.5309], ["C", "8f", 0.2343, 0.0593, 0.613], ["H", "8f", 0.0659, 0.2413, 0.1793], ["H", "8f", 0.0669, 0.3565, 0.0255], ["H", "8f", 0.0758, 0.038, 0.3012], ["H", "8f", 0.2173, 0.048, 0.9365], ["S", "8f", 0.0849, 0.3085, 0.6513], ["S", "8f", 0.1668, 0.4177, 0.8766], ["S", "8f", 0.2176, 0.163, 0.711]], "relaxed_in": "r²SCAN+rVV10", "starting_structure": "a measured one from the Crystallography Open Database"}, "values": {"band_gap_eV": 2.41, "gap_type": "direct", "valence_top_at": "zone-boundary point k = (0.5, 0.5, −0.5)", "conduction_bottom_at": "zone-boundary point k = (0.5, 0.5, −0.5)", "least_direct_gap_eV": 2.41, "band_gap_with_spin_orbit_eV": 2.41}, "ground_state": {"method": "r²SCAN+rVV10", "program": "dft", "energy_above_hull_meV_per_atom": 172, "band_gap_eV": 1.82, "magnetic_order": "none"}, "notes_on_the_results": {"notes": ["Spin–orbit coupling doesn't change the gap in r²SCAN on this structure, and so is taken not to change HSE06's."]}, "run_times": {"this_property": ["HSE06 single point with band energies (56 atoms, 15 k-points, bands at 6 k-points): 21 s on 32 vCPUs (AMD EPYC).", "r²SCAN single point, 2 runs (56 atoms): 8 s (64 k-points) and 9 s (15 k-points) on 16 vCPUs (AMD EPYC).", "r²SCAN single point with band energies, 2 runs (56 atoms, 15 k-points): 12 s (bands at 50 k-points) and 32 s (bands at 38 k-points) on 16 vCPUs.", "r²SCAN+SOC single point with band energies (56 atoms, 15 k-points, with a search for the band edges over many further k-points): 38 s on 16 vCPUs (Intel Xeon).", "Together these used 38 vCPU-minutes.", "Of these, the runs added for a study of the band edges with spin–orbit coupling (methods run: r²SCAN, r²SCAN+SOC) used 26 vCPU-minutes.", "A calculation may also rest on runs that weren't added for it."]}}